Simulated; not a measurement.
{"formula": "YTaO4", "space_group": "P2/c", "property": "a calculation that gave no result", "of": {"calculation": "a search for hops in a learned potential", "settings": {"ion": "O", "by": "interstitial"}}, "method": {"name": "a search for hops in a learned potential, for the crystal as relaxed in r²SCAN", "program": "UPET 0.3.1, and the DFT code"}, "notes": ["The remaining notes are on the crystal's structure and ground state.", "In a wide-gap oxide of Ti, V, Nb, Ta, Mo or W, the gap in r²SCAN is typically 0 to 15% below the measured edge of absorption, by our tests."], "caution": "Some of these results are doubtful; see the notes after them.", "structure": {"cell": {"a": 5.115, "b": 5.459, "c": 5.305, "beta": 96.47}, "sites": [["Y", "2e", 0, 0.2339, 0.25], ["Ta", "2f", 0.5, 0.6947, 0.25], ["O", "4g", 0.2513, 0.0841, 0.5994], ["O", "4g", 0.2683, 0.4367, 0.9925]], "relaxed_in": "r²SCAN", "starting_structure": "a measured one from the Crystallography Open Database"}, "ground_state": {"method": "r²SCAN", "program": "dft", "energy_above_hull_meV_per_atom": 0, "magnetic_order": "none"}, "notes_on_the_results": {"notes": ["No barrier is given for interstitial O, since the search in the learned potential failed to reach the saddle of a hop that may decide the barrier, and a second search, in PET-OMat, gave no sound path either. So DFT had no sound path to calculate. The search ran in the learned potential PET-MAD, in a supercell of 48 atoms that repeats every 8.8 Å, with the crystal's lattice held. The interstitial and its saddles were then relaxed again in a cell of 288 atoms (15.6 Å), whose energies are given. The potential has no notion of charge. The interstitial can rest in several forms. Form A is at (0.61, 0.07, 0.01), with 1 Ta at 2.03 Å and 1 O at 1.48 Å. Form B, which is 0.39 eV higher, is at (0.40, 0.32, 0.14), with 2 Ta at 2.20 to 2.24 Å and 1 O at 1.47 Å. Form C, which is 0.61 eV higher, is at (0.36, 0.14, 0.10), with 1 Ta at 2.19 Å, 1 O at 1.44 Å and 1 more O at 2.18 Å. Energies are counted from the interstitial's lowest form. The interstitial's lowest hops are one from form A to form C, in which 2 atoms move together, by 1.35 and 0.95 Å, with its saddle at 0.95 eV; one from form B to form C, in which 2 atoms move together, by 3.32 and 1.35 Å, at 1.20 eV in the smaller cell; one from form A to form A, in which 2 atoms move together, by 2.28 and 0.95 Å, at 1.37 eV in the smaller cell; one from form B to form B, in which 2 atoms move together, by 2.50 and 2.43 Å, at 1.54 eV in the smaller cell; one from form C to form C, of 2.05 Å along [101], at 1.55 eV in the smaller cell. A saddle that is given only for the smaller cell couldn't be followed into the larger. Of 40 candidate hops, 10 were followed to a saddle. As the potential relaxes them, without DFT, the hops that it followed to a saddle cross the crystal along c at 1.37 eV, which fails a check and may be far off. That figure doesn't count as a value. Halfway along, and roughly relaxed by the potential in the smaller cell, one hop whose saddle wasn't reached lies at 1.74 eV. The search broke down there, so that is no result. Its band had its highest image at 23.32 eV when given up, which is no result either. The search was then repeated with PET-OMat as the potential. As the potential relaxes them, without DFT, the hops that it followed to a saddle cross the crystal along c at 1.03 eV, which fails a check and may be far off. That figure doesn't count as a value. Halfway along, and roughly relaxed by the potential in the smaller cell, 3 hops whose saddles weren't reached lie at 0.30 eV, 0.35 eV (though its saddle is probably over 0.60) and 0.35 eV (though its saddle is probably over 0.60). The search broke down there, so that is no result. Their bands had their highest images at 9.71 eV, 1.30 eV and 3.94 eV when given up, which is no result either. Every barrier, place, length and energy here, but the perfect crystal's, comes from structures that the learned potential relaxed and DFT didn't. Fixed settings of the search for hops, unless a run says otherwise: BFGS relaxes the defect's forms to 0.015 eV/Å or for 150 steps, whichever comes first. A band starts with 5 to 9 images between its ends, and has springs of 1 eV/Å² and the improved tangent. FIRE moves it to 0.3 eV/Å or for 25 steps, and then, with its top image climbing and looser limits for the others, to 0.04 eV/Å or for 80 steps. A band that passes a resting place is split there. A top image that hasn't settled is then moved on its own, by BFGS. A hop is given up if its ends relax to other places, if over 0.12 eV/Å is left on its top image, or if an atom jumps over 2.2 Å between images. In a larger cell BFGS relaxes each form and saddle to 0.01 eV/Å or for 110 steps, with a saddle kept from moving along its band. Any band still running 120 minutes into the search is stopped, and so is any relaxation at 180 minutes. Within one search, any second potential only recalculates the energies, with no atom moved, and its figures aren't given here.", "In hindsight, the atoms don't move in step in the hop whose moves are 2.50 and 2.43 Å, though they're said to move together. At the top of its path, at least one of them has under a third of the fastest one's pace, for the length of its move."]}, "run_times": {"this_calculation": ["The learned potential PET-MAD, relaxations and nudged elastic bands for an interstitial's hops (49 atoms, at least 10 paths, minima and saddles relaxed again with 289 atoms): 57 min on 16 vCPUs (Intel Xeon).", "The learned potential PET-OMat, relaxations and nudged elastic bands for an interstitial's hops (49 atoms, at least 18 paths, minima and saddles relaxed again with 289 atoms): 67 min on 16 vCPUs (AMD EPYC).", "Together these used 33 vCPU-hours."]}}